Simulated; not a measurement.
{"material": "amorphous As₃₈Sb₂₃Te₃₉", "family": "selector and phase-change alloys", "design": {"base": "Sb", "second": "Te", "second_percent": 39, "third": "As", "third_percent": 38, "fourth": null, "fourth_percent": 0}, "nominal_atomic_percent": {"As": 38.0, "Sb": 23.0, "Te": 39.0}, "method": "One cell of this glass, which learned potentials quenched from the melt and DFT then relaxed. One cell's values scatter about the glass's. The melts were cooled under a load, which was chosen to bring six trial glasses near their measured densities. So fast a quench leaves more disorder than a real glass has, and the composition may really crystallise or unmix. VASP then calculated the cells in r²SCAN+rVV10 at one k-point, without spin. A learned potential proposes how the ions follow a strain or a field, and directions in which it slides are pinned. That can leave one cell's modulus a fifth too high. The moduli are Voigt's averages, an upper bound. Neighbours are counted within 0.4 Å of the sum of their covalent radii but not across four-membered rings, and their means are over the atoms. The mean bond length averages each kind of bond's median. The formation energy is from the elements' crystals and molecules, with no correction. The electrons' responses are plain r²SCAN's. The spectrum is of independent electrons on a finer mesh, with the empty bands raised by HSE06's shift. Tauc's line is fitted where α is 100,000 to 400,000 per cm. The index is at 1550 nm, from that spectrum alone. The index leaves out the defects' absorption, below the Tauc gap or under 0.25 eV in r²SCAN. A nearly gapless cell's index can be a fifth from the others'.", "check_against_measurements": {"summary": "Against measurements on chalcogenide films and glasses, this method's mean error, and its root-mean-square error in a change, were: density 3% low and 4% (32 cases, and 1 with no value); Young's modulus 14% low and 20% (32 cases); index 7% high and 11% (18 cases); dielectric constant κ 4% high and 24% (8 cases, and 2 with no value); Tauc gap 22% low and 29% (27 cases). Over amorphous materials of all sorts, they were 1% high and 2% for 50 bond lengths, and 1% high and 13% for 53 coordination numbers. Between like materials the Tauc gap did no better than predicting no change. There were too few cases to judge dielectric constant κ. No formation energy or thermal conductivity was compared.", "properties": {"density": {"bar": "met", "least_change_taken_as_resolved": "10%"}, "Young's modulus": {"bar": "missed, with an error in a change of 20%, against a bar of 13% and 44% for predicting no change", "least_change_taken_as_resolved": "22%"}, "refractive index": {"bar": "missed, with an error in a change of 11%, against a bar of 3.5% and 22% for predicting no change", "least_change_taken_as_resolved": "13%"}, "mean bond length": {"bar": "missed, with an error in a change of 2.7% among films, against a bar of 2% and 22% for predicting no change", "least_change_taken_as_resolved": "4%"}, "mean coordination number": {"bar": "missed, with an error in a change of 13% (15% among films), against a bar of 10% and 69% for predicting no change", "least_change_taken_as_resolved": "17%"}}, "failed": {"Tauc gap, between like materials": "an error in a change of 29%, against a bar of 9% and 24% for predicting no change"}}, "atoms_in_the_cell": {"As": 39, "Sb": 23, "Te": 40}, "density_g_per_cm3": 5.602, "youngs_modulus_gpa": 22.229, "mean_coordination": 2.686, "mean_bond_length_angstrom": 2.715, "formation_energy_ev_per_atom": 0.078, "bulk_modulus_gpa": 16.649, "shear_modulus_gpa": 8.7, "failures": [], "structure_from_the_learned_potential": {"cubic_cell_side_angstrom": 14.619, "positions_angstrom": {"As": [[2.163, 0.255, 5.645], [4.365, 0.187, 4.424], [0.823, 13.111, 9.098], [4.287, 9.37, 7.716], [4.32, 9.596, 10.934], [0.124, 12.467, 3.967], [12.247, 13.507, 7.047], [13.107, 1.578, 9.528], [14.457, 5.712, 10.67], [4.293, 4.194, 14.202], [7.757, 12.453, 0.781], [4.391, 10.009, 13.362], [2.619, 2.509, 13.428], [0.92, 8.459, 2.802], [5.802, 3.264, 12.461], [6.512, 8.537, 10.671], [11.875, 0.027, 11.067], [2.341, 11.318, 4.156], [7.772, 9.452, 7.507], [6.91, 8.953, 0.316], [7.818, 11.646, 13.05], [1.498, 9.197, 5.121], [0.284, 1.848, 11.178], [8.368, 10.288, 1.795], [5.967, 1.423, 14.131], [6.09, 7.769, 8.337], [2.852, 2.044, 7.239], [5.942, 10.98, 6.785], [7.486, 13.867, 12.118], [14.191, 0.201, 7.831], [7.853, 4.536, 12.901], [1.416, 14.304, 11.219], [0.914, 11.348, 0.595], [14.608, 2.28, 3.679], [12.158, 6.55, 10.909], [2.578, 10.14, 1.951], [7.849, 10.461, 9.81], [5.562, 2.953, 1.347], [8.031, 1.617, 9.138]], "Sb": [[14.464, 4.887, 2.31], [10.646, 9.813, 0.379], [10.233, 1.393, 2.975], [3.883, 7.982, 5.447], [11.946, 9.611, 5.177], [13.325, 10.756, 9.982], [2.627, 3.17, 10.786], [11.676, 5.707, 13.402], [4.848, 13.773, 12.761], [8.226, 5.547, 10.343], [5.327, 2.077, 6.107], [13.939, 1.016, 1.337], [14.565, 6.689, 8.191], [1.691, 4.023, 5.864], [0.841, 7.887, 11.954], [12.919, 3.094, 13.379], [11.228, 5.024, 4.45], [3.445, 2.144, 2.803], [8.857, 5.561, 1.401], [8.902, 14.105, 6.341], [8.479, 0.607, 14.253], [7.542, 5.938, 5.728], [8.049, 8.461, 4.158]], "Te": [[1.52, 13.741, 1.728], [9.538, 2.568, 12.466], [7.816, 14.411, 3.796], [4.952, 12.025, 10.219], [10.819, 13.058, 9.259], [3.982, 7.436, 13.813], [3.722, 6.397, 11.27], [2.439, 6.215, 2.471], [12.328, 2.109, 5.051], [8.26, 3.984, 3.758], [11.668, 3.61, 1.403], [6.419, 7.042, 2.106], [13.941, 3.874, 7.555], [13.717, 13.298, 12.372], [13.797, 11.382, 6.615], [11.65, 9.064, 8.361], [10.819, 4.39, 9.946], [2.05, 11.165, 12.887], [0.81, 4.343, 13.978], [6.505, 3.756, 8.925], [11.847, 13.914, 2.014], [13.611, 7.138, 0.228], [12.999, 9.307, 12.401], [6.506, 14.4, 7.934], [13.765, 6.339, 4.692], [9.848, 8.799, 10.427], [4.441, 4.324, 4.368], [9.552, 2.184, 7.048], [9.737, 11.208, 4.825], [10.551, 7.404, 2.799], [10.107, 6.209, 6.803], [8.967, 7.889, 13.641], [10.401, 11.908, 13.078], [4.077, 0.802, 10.266], [2.69, 6.04, 7.669], [5.582, 10.229, 4.271], [5.219, 12.758, 1.088], [1.125, 9.351, 9.473], [13.287, 10.588, 2.766], [2.845, 12.983, 7.386]]}}, "structure_relaxed_by_dft": {"cubic_cell_side_angstrom": 14.75, "positions_angstrom": {"As": [[1.869, 0.277, 5.625], [4.104, 0.426, 4.438], [1.023, 13.236, 9.132], [4.352, 9.416, 7.742], [4.473, 9.954, 10.862], [0.313, 12.723, 3.897], [12.371, 13.603, 7.368], [13.361, 1.488, 9.883], [14.456, 5.833, 10.647], [4.48, 4.218, 14.248], [7.95, 12.432, 0.789], [4.608, 10.14, 13.327], [2.648, 2.678, 13.534], [0.871, 8.809, 2.903], [5.993, 3.202, 12.519], [6.668, 8.848, 10.684], [12.172, 14.677, 11.421], [2.518, 11.568, 4.139], [7.807, 9.744, 7.428], [6.827, 9.078, 0.682], [7.842, 11.52, 13.238], [1.559, 9.516, 5.195], [0.482, 1.595, 11.486], [8.462, 10.358, 2.064], [6.207, 1.422, 14.246], [6.272, 7.946, 8.395], [2.356, 2.128, 7.241], [5.875, 11.126, 6.709], [7.495, 13.769, 12.323], [14.349, 0.196, 8.06], [8.165, 4.287, 13.003], [1.849, 14.322, 11.21], [1.051, 11.484, 0.569], [14.383, 2.173, 3.793], [12.171, 6.755, 10.926], [2.682, 10.283, 1.972], [8.035, 10.776, 9.656], [5.546, 2.887, 1.346], [7.951, 1.482, 9.241]], "Sb": [[14.441, 4.97, 2.313], [10.539, 9.544, 0.534], [10.34, 1.141, 2.769], [3.856, 8.095, 5.452], [12.116, 10.007, 5.376], [13.604, 11.024, 10.179], [2.495, 3.296, 10.901], [11.735, 6.034, 13.479], [4.948, 13.951, 13.228], [8.281, 5.556, 10.612], [4.844, 2.329, 6.188], [14.001, 1.256, 1.271], [14.622, 7.02, 8.248], [1.237, 4.156, 5.817], [0.827, 7.888, 12.053], [13.014, 3.474, 13.284], [11.726, 4.893, 5.274], [3.24, 2.153, 2.55], [8.327, 5.211, 1.686], [8.792, 13.97, 6.479], [8.714, 0.511, 14.334], [7.557, 5.818, 5.994], [8.423, 8.117, 4.46]], "Te": [[1.508, 13.888, 1.689], [9.739, 2.272, 12.321], [8.02, 14.538, 3.846], [5.142, 12.392, 10.256], [11.12, 12.992, 9.688], [4.336, 7.526, 13.73], [4.65, 6.412, 11.21], [2.401, 6.306, 2.323], [12.267, 1.157, 4.952], [8.076, 3.733, 4.148], [11.899, 3.473, 1.147], [6.352, 7.168, 2.478], [13.578, 4.153, 7.459], [14.089, 13.248, 12.466], [14.053, 11.617, 6.744], [11.814, 9.375, 8.457], [10.913, 4.525, 10.027], [2.171, 11.095, 13.017], [0.85, 4.564, 14.086], [6.824, 3.826, 8.919], [12.034, 14.027, 1.422], [13.737, 7.231, 0.368], [13.21, 9.404, 12.518], [6.149, 0.205, 7.674], [13.639, 6.803, 4.469], [9.816, 8.892, 10.298], [3.983, 4.576, 3.893], [9.906, 1.732, 7.437], [10.213, 11.873, 4.715], [10.407, 6.716, 2.807], [10.149, 6.669, 6.891], [8.657, 7.788, 14.025], [10.451, 11.679, 13.355], [4.091, 1.001, 10.401], [2.508, 6.076, 7.603], [5.7, 10.137, 4.271], [5.388, 12.867, 1.187], [1.235, 9.35, 9.589], [13.623, 10.709, 2.793], [2.956, 13.209, 7.297]]}}, "run_times": ["melt and quench on a learned NEP in LAMMPS, and an anneal on PET-MAD-S 1.6, 6 runs (98 to 102 atoms): 696 to 1,006 s each on 4 vCPUs (AMD EPYC).", "r²SCAN+rVV10 relaxation in VASP, 6 runs (98 to 102 atoms): 319 to 2,873 s each on 16 vCPUs (AMD EPYC).", "r²SCAN response to a field in VASP, 3 runs (98 to 102 atoms): 2,014 to 5,743 s each on 16 vCPUs (AMD EPYC).", "r²SCAN+rVV10 force constants in VASP, 3 runs (98 to 102 atoms): 355 to 611 s each on 16 vCPUs (AMD EPYC, Intel Xeon).", "r²SCAN+rVV10 elastic constants in VASP, 6 runs (98 to 102 atoms): 702 to 1,881 s each on 16 vCPUs (AMD EPYC).", "HSE06 levels in VASP, 4 runs (98 to 102 atoms): 142 to 252 s each on 16 vCPUs (AMD EPYC).", "r²SCAN optical spectrum in VASP, 4 runs (98 to 102 atoms): 382 to 682 s each on 16 vCPUs (AMD EPYC).", "r²SCAN response to a field in VASP, with no result: 14,195 s on 16 vCPUs (Intel Xeon)."]}